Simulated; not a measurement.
{"formula": "Tl3Co2PaO6", "space_group": "C2/m", "property": "magnetic ordering temperature, exchange couplings and magnons", "method": {"name": "r²SCAN+U (U = 2.3 eV on Co) fit to collinear orders' energies, with a classical Monte Carlo", "program": "The DFT code and UppASD 6.0.2", "known_error": "On oxides and fluorides with a U it was mostly too low, and came within a quarter of the measured ordering temperature for 7 of 9 in our first test but only 1 of 11 in a second, where it gave 0.1 to 2 times the measured one, and it was far too high for a ferromagnetic iodide."}, "notes": ["These values belong to the calculated collinear order, which may well not be the real one, and another order would have others.", "The couplings are from the energies of collinear orders, with the relaxed crystal held. 16 runs were made, in cells of up to 24 atoms. The k-meshes have 48 to 100 points.", "The Curie–Weiss temperature is much rougher than an ordering temperature, and can have the wrong sign where couplings compete.", "With the same couplings, quantum spins S would have mean-field and Curie–Weiss temperatures (S + 1)/S times as large as these classical ones.", "With a U the couplings and magnons may still be too strong. Classical spins order too low, which can hide that in the temperature.", "The values leave out spin–orbit coupling.", "The remaining notes are on the crystal's structure and ground state.", "Few compounds of Pa have been made, so a missing competing phase is likelier than usual.", "In our tests on oxides, the gap in r²SCAN with a U missed measured ones by 0.5 eV on average, and was about as often too wide as too narrow.", "With spin–orbit coupling a gap in r²SCAN+U is usually too narrow, so it needn't be nearer the real one than the gap without.", "r²SCAN+U can choose the wrong magnetic order, or give one to a crystal that really has none."], "caution": "Some of these results are doubtful; see the notes after them.", "structure": {"cell": {"a": 5.66, "b": 9.811, "c": 6.754, "beta": 106.08}, "sites": [["Tl", "2a", 0, 0, 0], ["Tl", "4g", 0, 0.329, 0], ["Co", "4h", 0, 0.1665, 0.5], ["Pa", "2d", 0, 0.5, 0.5], ["O", "4i", 0.2211, 0, 0.6686], ["O", "8j", 0.2239, 0.3322, 0.6702]], "relaxed_in": "r²SCAN+U (U = 2.3 eV on Co)", "starting_structure": "a calculated one from the Alexandria database"}, "values": {"neel_temperature_K": null}, "ground_state": {"method": "r²SCAN+U", "program": "dft", "energy_above_hull_meV_per_atom": 124, "magnetic_order": "antiferromagnetic"}, "notes_on_the_results": {"notes": ["The fit is too poor for any of the figures below to be given as a value. Such a misfit comes from couplings of more than two spins, from orbitals that are filled differently in different orders, or from longer couplings than could be fitted.", "They are fitted to E = −Σ J e·e over pairs of unit vectors, so a positive J favours parallel spins. There are 7 couplings, out to 6.8 Å, which take in those of longer bonds. Of the couplings, 5 are too small to tell from none, and taken as none. The fit has no separate term for one bond within that reach, at 6.54 Å, so its coupling is either missing or taken in by others. The fit misses the energies by 0.56 meV per spin, where those energies span 2.2 meV per spin. The spins are Co 3.0 μB, by the orders' net moments.", "The chief couplings in meV, each with the first atom's number of such neighbours: Co–Co +0.39 (2 at 3.27 Å), −0.28 (4 at 5.66 Å).", "All of one atom's couplings add up to: Co −0.34 meV.", "Cooled in UppASD, the model ends in a spiral or canted state, 1.1 meV per spin below this order. In that state the Co–Co pairs at 5.66 Å that are parallel in this order have a mean cosine of −1.00. The gain is under twice what the fit misses its own energies by, so it doesn't show which state is really lower.", "In a classical Monte Carlo (UppASD) the cooled state orders at 4.0 K, against 7.3 K in mean field. That state isn't the collinear order that was calculated. In one direction its order has next to no stiffness, since its layers or chains are hardly coupled or since couplings cancel, and a lone layer or chain of such spins never quite orders. So the Monte Carlo's figure is only an estimate: the temperature at which the order spreads across the finite sample that was simulated, or across one of its layers. Whether and where the real crystal orders would depend on its anisotropy and on quantum fluctuations, which are left out. The Curie–Weiss temperature is −1.3 K for these classical spins."]}, "run_times": {"this_property": ["r²SCAN+U single point, 14 runs (24 atoms, spin-polarised): from 23 s (50 k-points) to 90 s (60 k-points) on 16 vCPUs, summing to 12 min.", "r²SCAN+U single point, 2 runs (12 atoms, 100 k-points, spin-polarised): 24 s to 1.8 min each on 4 vCPUs.", "UppASD, classical Heisenberg Monte Carlo temperature scan with the model's ground state (4 spins and 12 couplings per cell, supercells of some thousands of spins): 77 s on 16 vCPUs (AMD EPYC).", "Together these used 3.8 vCPU-hours."]}}